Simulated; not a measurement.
{"formula": "Zr4Ti3", "space_group": "P6_3/m", "property": "electric field gradients and quadrupole couplings", "method": {"name": "r²SCAN", "program": "dft", "known_error": "In our tests on 74 crystals, 83 quadrupole couplings of various elements lay typically 10% from the measured ones, and within 25% four times in five, though small ones can be far off."}, "notes": ["The gradients are for atoms at rest. Vzz is the tensor's principal value of largest size. A coupling is the size of eQVzz/h, for the isotope's tabulated quadrupole moment Q (Stone, IAEA, INDC(NDS)-0833, 2021). A site's number counts its element's sites in the structure's order."], "caution": "Some of these results are doubtful; see the notes after them.", "structure": {"cell": {"a": 8.267, "c": 4.924}, "sites": [["Zr", "2c", "1/3", "2/3", 0.25], ["Zr", "6h", 0.045, 0.2479, 0.25], ["Ti", "6h", 0.4884, 0.3914, 0.25]], "relaxed_in": "r²SCAN", "starting_structure": "a calculated one from the Open Quantum Materials Database"}, "values": {"sites": {"Zr1": {"Vzz_1e21_V_per_m2": 2.34, "asymmetry": 0.0, "isotope": "91Zr", "quadrupole_coupling_size_MHz": 9.94, "highest_NQR_line_MHz": 2.98}, "Zr2": {"Vzz_1e21_V_per_m2": 5.44, "asymmetry": 0.32, "isotope": "91Zr", "quadrupole_coupling_size_MHz": 23.2, "highest_NQR_line_MHz": 6.81}, "Ti": {"Vzz_1e21_V_per_m2": -1.87, "asymmetry": 0.5, "Vzz_axis": "at right angles to c (along its bonds to Ti and Zr)", "isotope": "49Ti", "quadrupole_coupling_size_MHz": 11.1, "highest_NQR_line_MHz": 2.33}}}, "ground_state": {"method": "r²SCAN", "program": "dft", "energy_above_hull_meV_per_atom": 53, "magnetic_order": "none"}, "notes_on_the_results": {"notes": ["At Zr1 and Zr2, a coarser mesh of k-points may change the gradient by up to a quarter, or by 0.04 × 10²¹ V/m² where it is small."]}, "run_times": {"this_property": ["r²SCAN single point with electric field gradients, 2 runs (14 atoms): 10 s (360 k-points) and 12 s (832 k-points) on 16 vCPUs (AMD EPYC)."]}}